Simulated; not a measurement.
{"formula": "C13H15NO3", "space_group": "Cc", "property": "Bader charges", "method": {"name": "r²SCAN+rVV10, with Bader's analysis of the density", "program": "our DFT code", "known_error": "In our tests on over 100 crystals, our DFT code's and VASP's mean charges of an element differed by 0.01 e in the median, and by about 0.3 e at most, in perchlorates, where our DFT code's match a calculation with all the electrons."}, "notes": ["Sites are numbered by element in the order of the structure's list, and are given only where an element's atoms differ by 0.05 e or more.", "A Bader charge is not an oxidation state: in a salt it's usually smaller, and in an alloy it also counts how the atoms share the space.", "Our own script averages the atoms' charges, and gives any maximum of the density on a bond between two like atoms of a non-metal or metalloid to those atoms.", "The remaining notes are on the crystal's structure and ground state.", "In a crystal of molecules, the gap in r²SCAN+rVV10 was typically 35 to 45% narrower than by G₀W₀ in our tests."], "structure": {"cell": {"a": 12.489, "b": 12.255, "c": 7.328, "beta": 87.96}, "sites": [["C", "4a", 0, 0.0422, 0], ["C", "4a", 0.0328, 0.337, 0.0301], ["C", "4a", 0.0493, 0.2257, 0.0612], ["C", "4a", 0.087, 0.413, 0.1323], ["C", "4a", 0.1192, 0.1919, 0.1945], ["C", "4a", 0.1563, 0.3803, 0.2664], ["C", "4a", 0.1723, 0.2693, 0.2981], ["C", "4a", 0.1875, 0.2335, 0.6333], ["C", "4a", 0.2454, 0.2336, 0.4453], ["C", "4a", 0.2919, 0.1182, 0.8456], ["C", "4a", 0.3177, 0.3049, 0.8524], ["C", "4a", 0.3744, 0.1364, -0.012], ["C", "4a", 0.3907, 0.2599, -0.0059], ["H", "4a", 0.0801, 0.0097, 0.9684], ["H", "4a", 0.076, 0.4994, 0.1063], ["H", "4a", 0.1346, 0.1061, 0.2173], ["H", "4a", 0.1285, 0.168, 0.6453], ["H", "4a", 0.1477, 0.3117, 0.6589], ["H", "4a", 0.1999, 0.4408, 0.3422], ["H", "4a", 0.2758, 0.1514, 0.4178], ["H", "4a", 0.3133, 0.2895, 0.4513], ["H", "4a", 0.3443, 0.1004, 0.1162], ["H", "4a", 0.3694, 0.2967, 0.1261], ["H", "4a", 0.4471, 0.0925, 0.945], ["H", "4a", 0.4403, 0.4976, 0.4186], ["H", "4a", 0.4726, 0.2843, 0.9573], ["H", "4a", 0.4785, 0.4702, 0.644], ["H", "4a", 0.4787, 0.1382, 0.4252], ["O", "4a", -0.0049, 0.1556, 0.9548], ["O", "4a", 0.2553, 0.0318, 0.795], ["O", "4a", 0.3067, 0.3989, 0.805], ["N", "4a", 0.2627, 0.2184, 0.7774]], "relaxed_in": "r²SCAN+rVV10", "starting_structure": "a measured one from the Crystallography Open Database"}, "values": {"mean_charges_e": {"C": 0.31, "H": 0.06, "O": -1.21, "N": -1.32}, "charges_of_unlike_sites_e": {"C1": 0.42, "C2": -0.04, "C3": 0.5, "C4": -0.04, "C5": -0.06, "C6": -0.05, "C7": -0.03, "C8": 0.36, "C9": 0.01, "C10": 1.5, "C11": 1.49, "C12": -0.03, "C13": -0.03, "H1": 0.04, "H2": 0.04, "H3": 0.09, "H4": 0.06, "H5": 0.05, "H6": 0.09, "H7": 0.05, "H8": 0.05, "H9": 0.1, "H10": 0.08, "H11": 0.06, "H12": 0.09, "H13": 0.06, "H14": 0.05, "H15": 0.05, "O1": -1.16, "O2": -1.24, "O3": -1.23}, "mean_basin_volumes_Å3": {"C": 9.1, "H": 6.4, "O": 17.3, "N": 10.9}}, "ground_state": {"method": "r²SCAN+rVV10", "program": "our DFT code", "energy_above_hull_meV_per_atom": 159, "magnetic_order": "none"}, "notes_on_the_results": {"notes": ["The remaining notes are on the crystal's structure and ground state.", "Its volume ends 7% smaller than in the measured structure from which it began. The calculation leaves out thermal and zero-point expansion."]}, "run_times": {"this_property": ["Our DFT code, r²SCAN+rVV10 single point with Bader charges (64 atoms, 75 k-points): 40 s on 16 vCPUs (Intel Xeon)."]}}